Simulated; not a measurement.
{"formula": "SrCaTi2O6", "space_group": "Pmc2_1", "property": "Seebeck coefficient against doping and temperature", "of": {"carriers": "electrons"}, "method": {"name": "Boltzmann equation at a constant relaxation time, on HSE06's bands with spin–orbit coupling, as our own script fitted them to its levels and r²SCAN's", "program": "The DFT code and BoltzTraP2 26.3.1", "known_error": "In our only tests with gaps over 1 eV in r²SCAN, on three oxides and TiCoSb, whose gaps reach 2.2 eV, it fell short of all 14 measured coefficients, typically by a third."}, "notes": ["BoltzTraP2 interpolated the bands from 241 k-points that symmetry leaves distinct, and misses further points near the edges by about 1 meV.", "Each mass is that of one parabolic band with as many electrons and the same conductivity or Seebeck coefficient.", "The values without an axis are for grains of all orientations side by side.", "While one sign of carrier conducts, the coefficient depends on how the relaxation time changes with energy, and not on its length. The second set of values has scattering in proportion to the density of states, which in doped crystals missed measurements by more, nearly always falling short, and sometimes had the wrong sign.", "Doping only moves the Fermi level in the static crystal's bands, which is crude at 10²¹ per cm³. Phonon drag and polarons are left out, and whether the crystal can be so doped or so heated isn't calculated.", "The remaining notes are on the crystal's structure and ground state.", "The gap in r²SCAN is typically 20 to 30% too narrow, by our tests."], "structure": {"cell": {"a": 7.712, "b": 5.474, "c": 5.499}, "sites": [["Sr", "2a", 0, 0.2512, 0], ["Ca", "2b", 0.5, 0.2449, 0.0496], ["Ti", "4c", 0.255, 0.2541, 0.5239], ["O", "2a", 0, 0.2049, 0.5101], ["O", "2b", 0.5, 0.3168, 0.4894], ["O", "4c", 0.2286, 0.4738, 0.2286], ["O", "4c", 0.287, 0.0289, 0.783]], "relaxed_in": "r²SCAN", "starting_structure": "a calculated one from the Alexandria database"}, "values": {"net_doping_per_cm3": [1e+18, 1e+19, 1e+20, 1e+21], "seebeck_coefficient_microvolt_per_K": {"300 K": [-552, -360, -205, -96], "600 K": [-713, -516, -325, -157], "900 K": [-777, -579, -383, -197]}, "seebeck_coefficient_with_scattering_by_density_of_states_microvolt_per_K": {"300 K": [-423, -231, -81, -53], "600 K": [-575, -379, -200, -102], "900 K": [-673, -476, -286, -144]}, "seebeck_coefficient_by_axis_microvolt_per_K": {"a": {"300 K": [-532, -339, -181, -87], "600 K": [-688, -491, -303, -146], "900 K": [-761, -563, -368, -188]}, "b": {"300 K": [-576, -385, -227, -100], "600 K": [-728, -531, -338, -161], "900 K": [-785, -587, -390, -200]}, "c": {"300 K": [-563, -373, -222, -103], "600 K": [-728, -530, -338, -164], "900 K": [-787, -589, -392, -202]}}, "conductivity_over_relaxation_time_1e18_per_ohm_m_s": {"300 K": [0.03, 0.29, 2.8, 26], "600 K": [0.027, 0.27, 2.6, 26], "900 K": [0.026, 0.26, 2.6, 25]}, "conductivity_over_relaxation_time_by_axis_1e18_per_ohm_m_s": {"a": {"300 K": [0.042, 0.41, 3.6, 27], "600 K": [0.031, 0.31, 3.0, 25], "900 K": [0.027, 0.27, 2.6, 24]}, "b": {"300 K": [0.022, 0.22, 2.3, 25], "600 K": [0.024, 0.24, 2.4, 25], "900 K": [0.024, 0.24, 2.4, 24]}, "c": {"300 K": [0.025, 0.25, 2.4, 27], "600 K": [0.026, 0.26, 2.6, 27], "900 K": [0.026, 0.26, 2.6, 26]}}, "fermi_level_above_the_conduction_band_bottom_eV": {"300 K": [-0.09, -0.02, 0.05, 0.17], "600 K": [-0.26, -0.14, -0.01, 0.15], "900 K": [-0.46, -0.28, -0.1, 0.11]}, "conductivity_mass_in_electron_masses": {"300 K": [0.95, 0.96, 1.0, 1.1], "600 K": [1.1, 1.1, 1.1, 1.1], "900 K": [1.1, 1.1, 1.1, 1.1]}, "seebeck_mass_in_electron_masses": {"300 K": [1.6, 1.6, 2.2, 3.4], "600 K": [2.7, 2.8, 2.9, 3.3], "900 K": [3.0, 3.0, 3.0, 3.1]}, "highest_power_factor_over_relaxation_time_1e10_W_per_m_K2_s": {"300 K": 24, "600 K": 63, "900 K": 97}, "doping_at_that_power_factor_per_cm3": {"300 K": 1e+21, "600 K": 1e+21, "900 K": 1e+21}, "seebeck_coefficient_at_that_power_factor_microvolt_per_K": {"300 K": -96, "600 K": -157, "900 K": -197}, "with_a_coefficient_of_at_least_100_microvolt_per_K": {"highest_power_factor_over_relaxation_time_1e10_W_per_m_K2_s": {"300 K": 24}, "doping_at_that_power_factor_per_cm3": {"300 K": 9e+20}, "seebeck_coefficient_at_that_power_factor_microvolt_per_K": {"300 K": -102}}, "gap_of_these_bands_eV": 3.87}, "ground_state": {"method": "r²SCAN", "program": "dft", "energy_above_hull_meV_per_atom": 13, "magnetic_order": "none"}, "notes_on_the_results": {"notes": ["The bands are r²SCAN's, corrected by a fit to HSE06's own levels at 38 k-points. Near the edges the fit misses a point that is left out of it by about 3 meV, on average.", "The bands have a gap of 3.87 eV, against a gap of 2.75 eV in r²SCAN with spin–orbit coupling.", "Within 0.3 eV of their bottom, the conduction bands have minima at Γ (one valley), at Γ (one valley, 0.07 eV higher), at Γ (one valley, 0.14 eV higher), at the zone-boundary point k = (0, 0.5, 0.5) (one valley, 0.18 eV higher) and further off at other points. Here k is in the reciprocal axes of the conventional cell. Valleys with a barrier of under 15 meV between them count as one.", "The highest power factor is sought among the dopings of 10¹⁷ to 10²¹ per cm³ that give the coefficient the carriers' own sign, and leave the Fermi level within 0.5 eV of the gap. At 300, 600 and 900 K it is still rising at one of those limits. At 300 K its coefficient is under 100 μV/K in size, so the carriers' own conduction of heat would leave a poor thermoelectric."]}, "run_times": {"this_property": ["r²SCAN+SOC single point with band energies, 8 runs (20 atoms, 36 k-points): from 13 s (bands at 9 k-points) to 57 s (bands at 66 k-points) on 16 vCPUs (AMD EPYC), summing to 4.5 min.", "Gaussian-process model of a hybrid's correction to the bands, 3 runs: 1 to 3 s each on 4 vCPUs (AMD EPYC), summing to 7 s.", "HSE06+SOC single point with band energies, 4 runs (20 atoms, 3×3×3 k-mesh, light settings): from 75 s to 88 s (both of those: bands at 6 k-points) on 32 vCPUs (AMD EPYC), summing to 5.6 min.", "BoltzTraP2, band interpolation and Boltzmann transport (20 atoms, 38 bands, 241 irreducible k-points): 10 s on 4 vCPUs (AMD EPYC).", "BoltzTraP2, band interpolation and search for valleys (20 atoms, 38 bands, 241 irreducible k-points): 4 s on 4 vCPUs (AMD EPYC).", "Together these used 4.2 vCPU-hours."]}}